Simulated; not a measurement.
{"formula": "MgSnAs2", "space_group": "I-42d", "property": "point defect", "of": {"defect": "Mg on Sn's site"}, "method": {"name": "r²SCAN+rVV10 supercell at one k-point, searched from several starting structures in PBEsol, corrected for its size, and set against HSE06's band edges", "program": "VASP 6.6.1, with our DFT code for the band edges and the permittivity, and pydefect 0.10.1 for the correction", "known_error": "This sort of defect wasn't checked systematically, but donors' levels deeper than 0.1 eV were 0.4 eV from measured ones on average, and anion vacancies' 0.6 eV; formation energies were 0.5 eV off for Schottky and Frenkel pairs, nearly all in halides, and a like calculation of neutral oxygen vacancies was 0.8 eV off."}, "notes": ["Charges from +2 to −2 were calculated, in a supercell of 48 atoms whose images lie 11.3 Å apart. There, at one mean-value k-point, away from Γ, VASP relaxed 13 defect structures with PBEsol, and then, with r²SCAN+rVV10, the best at each charge that the defect held. A relaxation stops, often at its first step in the second functional, once it is predicted to gain under 4 meV more in the first or 8 meV in the second, and that gain is counted. One that runs out of steps may have up to 50 meV left. The size correction (after Kumagai and Oba) uses a static permittivity of 11.7 to 12.5 by axis."], "caution": "Some of these results are doubtful; see the notes after them.", "values": {"host_band_gap_eV": 1.3, "stable_charges": [0, -1, -2], "transition_levels": [{"charges": "0/-1", "above_valence_band_eV": 0.06, "below_conduction_band_eV": 1.24, "kind": "probably a shallow acceptor"}, {"charges": "-1/-2", "above_valence_band_eV": 0.4, "below_conduction_band_eV": 0.9}], "formation_energy_with_fermi_level_at_valence_band_top_eV": {"0": 2.38, "-1": 2.44, "-2": 2.84}, "formation_energy_with_fermi_level_in_mid_gap_eV": 1.54, "growth_for_these_energies": {"favours_the_defect": "most", "chemical_potentials_from_elements_at_0_K_eV": {"Mg": -1.26, "Sn": -0.22}, "in_equilibrium_with": ["solid Mg₃As₂ from the Materials Project", "solid MgAs₄ from the Materials Project"]}, "opposite_growth": {"chemical_potentials_from_elements_at_0_K_eV": {"Mg": -1.23, "Sn": 0.0}, "in_equilibrium_with": ["solid SnAs (structure by analogy)"], "adds_to_formation_energy_eV": 0.19}, "unpaired_electrons": {"0": 0, "-1": 1, "-2": 0}}, "structure": {"cell": {"a": 6.072, "c": 11.871}, "sites": [["Mg", "4a", 0, 0, 0], ["Sn", "4b", 0, 0, 0.5], ["As", "8d", 0.2499, 0.25, 0.125]], "relaxed_in": "r²SCAN+rVV10", "starting_structure": "a calculated one from the Materials Project"}, "ground_state": {"method": "r²SCAN+rVV10", "program": "our DFT code", "energy_above_hull_meV_per_atom": 0, "magnetic_order": "none"}, "notes_on_the_results": {"notes": ["Aligned by the mean electrostatic potential, HSE06's valence-band top lies 0.18 eV below r²SCAN+rVV10's, and its conduction-band bottom 0.12 eV above r²SCAN+rVV10's, whose gap is 1.00 eV with the supercell's settings. These values leave out spin–orbit coupling, which narrows the ground state's gap by 0.07 eV. Unless it is said below, a deep level stays put while those edges move, so its depth changes by that edge's shift.", "At a charge of 0 and −1 the hole has a wide orbital made of the band's own states, so that hole's energy is counted from the valence-band top, and moves with it from r²SCAN to HSE06.", "At a charge of −2, it has 4 As at 2.57 Å, where Sn had 4 As at 2.61 Å. At a charge of −1, with one unpaired electron and 32% of the atoms' spin on two As, it has 4 As at 2.55 to 2.62 Å, where Sn had 4 As at 2.61 Å. At a charge of 0, it has 4 As at 2.55 to 2.65 Å, where Sn had 4 As at 2.61 Å.", "The following capture's numbers are only for information, and aren't settled, since a carrier has a wide orbital, which so small a cell confines. At a charge of −1 the defect can capture an electron from the conduction-band bottom, which frees 0.90 eV. The atoms then move, by 1.3 amu^½ Å in mass-weighted distance, and give 0.09 eV to phonons, so the emission peaks at 0.81 eV. Of that relaxation, 0.04 eV is the correction for the cell's size, mostly for the ions' polarisation beyond it. The motion and its forces are only those within the cell. They relax too little within the cell for the phonons' energy to be told from noise, but by a classical estimate the band is 0.16 eV wide at half its height at 300 K. As it came, that energy is 28 meV, for a Huang–Rhys factor of 3.0, which is only for information. The two states' parabolas cross 1.9 eV up, which is the classical barrier to capture without light. Any error in HSE06's gap passes into these energies.", "With the Fermi level at the valence-band top, the formation energy is 3.07 eV at a charge of +2. By these runs that charge is never stable, and in a larger cell the defect may not keep it.", "The level (0/−1) is probably shallow, since nearly all of its depth is the correction for the cell's size. Only the nearest neighbours are listed, so longer bonds may be left out.", "The remaining notes are on the crystal's structure and ground state.", "At its size, the gap in r²SCAN+rVV10 is typically 20 to 40% too narrow, by our tests, and can be under half the real one."]}, "run_times": {"this_property": ["Our DFT code, r²SCAN single point, 2 runs (8 atoms): 5 s (75 k-points) and 12 s (200 k-points) on 4 vCPUs.", "Our DFT code, r²SCAN single point with band energies, 3 runs (8 atoms): from 8 s (5×5×5 k-mesh, bands at 4 k-points) to 23 s (75 k-points, bands at 49 k-points) on 4 vCPUs, summing to 48 s.", "Our DFT code, HSE06 single point with band energies (8 atoms, 75 k-points, bands at 2 k-points): 52 s on 16 vCPUs (AMD EPYC).", "Our DFT code, r²SCAN DFPT Γ-point phonons, permittivity and Born charges with their ground state (8 atoms, 5×5×5 k-mesh, 9×9×9 k-mesh for the density and further k-points of its own for the field's response): 73 s on 16 vCPUs (AMD EPYC).", "pydefect, finite-size charge corrections, 14 runs: 2 to 3 s each on 4 vCPUs (AMD EPYC), summing to 34 s.", "Its runs, timed or not, include those on the perfect crystal, and any on an element, but not those behind its hull of competing phases."]}}